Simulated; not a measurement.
{"formula": "Sr2Rh3CuSn4", "space_group": "P-4m2", "property": "plasma frequency and Fermi velocity", "method": {"name": "r²SCAN", "program": "The DFT code and BoltzTraP2 26.3.1", "known_error": "In our tests on 28 metals, its plasma frequencies missed the measured ones by 13% in the median and were mostly too high, most of all in the magnets Fe and FeSn, at 1.7 and 2.6 times the measured."}, "notes": ["BoltzTraP2 interpolated the bands from 1470 irreducible k-points. The sums over the Fermi surface are at 300 K, without spin–orbit coupling. The plasma frequency is Drude's, unscreened. All electrons are taken to have one mean free path λ, which isn't calculated. Correlations that make electrons heavier are left out."], "structure": {"cell": {"a": 4.615, "c": 10.478}, "sites": [["Sr", "2g", 0, 0.5, 0.2427], ["Rh", "1a", 0, 0, 0], ["Rh", "2g", 0, 0.5, 0.6277], ["Cu", "1b", 0.5, 0.5, 0], ["Sn", "1c", 0.5, 0.5, 0.5], ["Sn", "1d", 0, 0, 0.5], ["Sn", "2g", 0, 0.5, 0.8786]], "relaxed_in": "r²SCAN", "starting_structure": "a calculated one from the Alexandria database"}, "values": {"plasma_frequency_eV": 4.25, "rms_fermi_velocity_1e5_m_per_s": 5.31, "resistivity_times_mean_free_path_1e-16_ohm_m2": 15.0, "lowest_plasma_frequency_eV": 2.72, "highest_plasma_frequency_eV": 4.83, "resistivity_times_mean_free_path_along_best_axis_1e-16_ohm_m2": 11.7, "resistivity_times_mean_free_path_along_worst_axis_1e-16_ohm_m2": 36.1}, "ground_state": {"method": "r²SCAN", "program": "dft", "energy_above_hull_meV_per_atom": 42, "magnetic_order": "none"}, "notes_on_the_results": {"notes": ["The plasma frequency is 4.83 eV in the ab plane and 2.72 along c, with a root mean square of 4.25. On their own k-mesh, these sums have 0.55 states per eV and atom at the Fermi level.", "The resistivity times λ is 11.7 × 10⁻¹⁶ Ω m² in the ab plane and 36.1 along c, with a harmonic mean of 15.0."]}, "run_times": {"this_property": ["r²SCAN single point with band energies (10 atoms, 196 k-points, bands at 40 k-points): 31 s on 4 vCPUs (AMD EPYC).", "r²SCAN single point with band energies, 9 runs (10 atoms, 196 k-points): from 16 s (bands at 105 k-points) to 42 s (bands at 735 k-points) on 16 vCPUs (AMD EPYC), summing to 4.8 min.", "BoltzTraP2, band interpolation and Boltzmann transport, 5 runs (10 atoms, 8 bands): from 6 s (40 irreducible k-points) to 27 s (1,470 irreducible k-points) on 4 vCPUs (AMD EPYC), summing to 58 s.", "Together these used 83 vCPU-minutes."]}}